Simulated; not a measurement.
{"formula": "Rb2AuGaCl6", "space_group": "P1", "property": "Mössbauer parameters", "of": {"nucleus": "197Au"}, "method": {"name": "r²SCAN+rVV10", "program": "dft", "known_error": "Those of linear gold(I) were 11 to 38% too small, and those of square-planar gold(III) up to 1.9 mm/s off, most of all where the measured one is near zero."}, "notes": ["Spin–orbit coupling is left out, which can move the gradients at and beside Au. In our tests it moved some heavy elements' by next to nothing, and Bi's in Bi₂Se₃ by over half.", "The remaining notes are on the crystal's structure and ground state.", "In our tests on compounds of Rh, Ir, Pd, Pt or Au with oxygen or a halogen, the gap in r²SCAN+rVV10 was typically 30 to 50% narrower than HSE06's, which may itself be too wide.", "With spin–orbit coupling a gap in r²SCAN+rVV10 is usually too narrow, so it needn't be nearer the real one than the gap without."], "caution": "The crystal's structure or ground state is in some doubt; see the notes after the results.", "structure": {"cell": {"a": 7.205, "b": 6.847, "c": 6.695, "alpha": 90.12, "beta": 70.39, "gamma": 75.61}, "sites": [["Rb", "1a", 0, 0, 0], ["Rb", "1a", 0.083, 0.4731, 0.4576], ["Au", "1a", 0.6768, 0.6311, 0.0752], ["Ga", "1a", 0.572, 0.2147, 0.7035], ["Cl", "1a", 0.0208, 0.4945, 0.9754], ["Cl", "1a", -0.1042, 0.0398, 0.5446], ["Cl", "1a", 0.3337, 0.7665, 0.1855], ["Cl", "1a", 0.5094, 0.2029, 1.0439], ["Cl", "1a", 0.5496, 0.5173, 0.6004], ["Cl", "1a", 0.3894, 1.0653, 0.5876]], "relaxed_in": "r²SCAN+rVV10", "starting_structure": "a calculated one from the Alexandria database"}, "values": {"sites": {"Au": {"isomer_shift_mm_per_s": null, "quadrupole_splitting_mm_per_s": -4.28, "Vzz_1e21_V_per_m2": -40.3, "asymmetry": 0.05, "Vzz_axis": "towards a neighbouring Cl"}}}, "ground_state": {"method": "r²SCAN+rVV10", "program": "dft", "energy_above_hull_meV_per_atom": 48, "magnetic_order": "none"}, "notes_on_the_results": {"notes": ["The parameters are for atoms at rest. Velocities are for the γ ray of 77.3 keV. The splitting has the sign of eQVzz, for the ground level's tabulated quadrupole moment Q of +547 mb (Stone, IAEA, INDC(NDS)-0833, 2021).", "At Au the isomer shift comes out as +0.75 mm/s.", "By Löwdin's projections in the DFT code, Au's d orbitals hold 9.70 electrons, and dxy + dx²−y² − (dxz + dyz)/2 − dz² is +0.28, with z along the axis of Vzz. These counts move charge from anions to cations, so they compare only between sites with like neighbours, and to about 0.03 electron. A positive imbalance makes Vzz more positive, but uneven p orbitals, which aren't counted, often outweigh it.", "The isomer shift is against a source in Pt, from the density at the nucleus by a straight line that is fitted to the measured shifts of 12 sites. It misses those by nearly a fifth of their range, so the shift isn't given as a value.", "The remaining notes are on the crystal's structure and ground state.", "The crystal's relaxation moved far from the starting structure."]}, "run_times": {"this_property": ["r²SCAN+rVV10 single point with electric field gradients (10 atoms, 150 k-points): 70 s on 4 vCPUs (Intel Xeon).", "r²SCAN+rVV10 single point (10 atoms, 150 k-points): 23 s on 16 vCPUs (Intel Xeon).", "Together these used 11 vCPU-minutes."]}}